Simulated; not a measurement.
{"formula": "CoFeO(BO3)", "space_group": "Pnma", "property": "band gap and magnetic moments under pressure", "method": {"name": "r²SCAN+U (U = 2.3 eV on Co and 2.5 eV on Fe), from cells of slightly less and more volume with the shape and atoms relaxed, at 0 K", "program": "dft", "known_error": "In our tests of r²SCAN on nine mostly stiff crystals without moments, the gap's dE/d ln V was on average 1.0 eV from the measured one and its dE/dP 7 meV per GPa, though a soft crystal's error per GPa can be many times that, and those tests say nothing of a magnet's slopes."}, "notes": ["The remaining notes are on the crystal's structure and ground state.", "In our tests on oxides, the gap in r²SCAN with a U missed measured ones by 0.5 eV on average, and was about as often too wide as too narrow.", "r²SCAN+U can choose the wrong magnetic order, or give one to a crystal that really has none."], "caution": "The crystal's structure or ground state is in some doubt; see the notes after the results.", "structure": {"cell": {"a": 9.334, "b": 3.114, "c": 9.394}, "sites": [["Co", "4c", 0.1015, 0.25, 0.1855], ["Fe", "4c", 0.1174, 0.25, 0.5679], ["B", "4c", 0.1682, 0.25, 0.8708], ["O", "4c", 0.0077, 0.25, 0.3837], ["O", "4c", 0.0243, 0.25, 0.8703], ["O", "4c", 0.2426, 0.25, 1.0001], ["O", "4c", 0.2447, 0.25, 0.7436]], "relaxed_in": "r²SCAN+U (U = 2.3 eV on Co and 2.5 eV on Fe)", "starting_structure": "a calculated one from the Alexandria database"}, "values": {"gap_slope_with_pressure_meV_per_GPa": -11.2, "gap_slope_with_log_volume_eV": 1.84, "least_direct_gap_slope_with_log_volume_eV": 3.1, "log_moment_slope_with_log_volume": 0.09, "hydrostatic_bulk_modulus_GPa": 165}, "ground_state": {"method": "r²SCAN+U", "program": "dft", "energy_above_hull_meV_per_atom": 25, "band_gap_eV": 1.44, "magnetic_order": "ferrimagnetic"}, "notes_on_the_results": {"notes": ["With 2% less and more volume (steps of 0.02 in ln V), and the shape and atoms relaxed, in the same magnetic order, the pressure changes by +3.45 and −3.15 GPa, which is a bulk modulus of 165 GPa. Each 1% of volume changes a by 0.27%, b by 0.46% and c by 0.27%.", "The r²SCAN+U gap changes by −37 meV when squeezed and by +36 meV when stretched, so dE/d ln V is 1.84 eV and dE/dP is −11.2 meV per GPa.", "The least direct gap changes by −63 meV when squeezed and by +61 meV when stretched, so its dE/d ln V is 3.10 eV and its dE/dP is −18.8 meV per GPa.", "The integral of the spin density's size, which is 1.10 μB per atom, changes by −0.18% when squeezed and by +0.17% when stretched, so d ln m/d ln V is 0.09. The net moment doesn't change.", "The remaining notes are on the crystal's structure and ground state.", "In rougher runs, whose k-points may differ, another magnetic order lies only 1.4 meV per Co or Fe atom above the one that is given, and has a gap in r²SCAN+U that is about 0.4 eV wider."]}, "run_times": {"this_property": ["r²SCAN+U relaxation in a fixed cell, 6 runs (28 atoms, 144 k-points, spin-polarised): from 47 s (2 steps) to 2.1 min (5 steps) on 16 vCPUs, summing to 8.6 min.", "r²SCAN+U single point with band energies, 3 runs (28 atoms, 144 k-points, spin-polarised): from 27 s to 64 s (both of those: bands at 79 k-points) on 16 vCPUs, summing to 2.3 min.", "Together these used 2.9 vCPU-hours."]}}